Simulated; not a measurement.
{"formula": "ScNiRuIn", "space_group": "F-43m", "property": "Bader charges", "method": {"name": "r²SCAN, with Bader's analysis of the density", "program": "our DFT code", "known_error": "In our tests on over 100 crystals, our DFT code's and VASP's mean charges of an element differed by 0.01 e in the median, and by about 0.3 e at most, in perchlorates, where our DFT code's match a calculation with all the electrons."}, "notes": ["A Bader charge is not an oxidation state: in a salt it's usually smaller, and in an alloy it also counts how the atoms share the space.", "Our own script averages the atoms' charges, and gives any maximum of the density on a bond between two like atoms of a non-metal or metalloid to those atoms.", "Electrons between the atoms, as in an electride, count as an atom's unless the density has a maximum there."], "structure": {"cell": {"a": 6.316}, "sites": [["Sc", "4a", 0, 0, 0], ["Ni", "4c", 0.25, 0.25, 0.25], ["Ru", "4d", 0.75, 0.75, 0.75], ["In", "4b", 0.5, 0.5, 0.5]], "relaxed_in": "r²SCAN", "starting_structure": "a calculated one from the Open Quantum Materials Database"}, "values": {"mean_charges_e": {"Sc": 1.53, "Ni": -0.61, "Ru": -1.13, "In": 0.21}, "mean_basin_volumes_Å3": {"Sc": 10.0, "Ni": 15.5, "Ru": 20.6, "In": 16.9}}, "ground_state": {"method": "r²SCAN", "program": "our DFT code", "energy_above_hull_meV_per_atom": 15, "magnetic_order": "none"}, "run_times": {"this_property": ["Our DFT code, r²SCAN single point with Bader charges (4 atoms, 15×15×15 k-mesh): 16 s on 4 vCPUs (Intel Xeon)."]}}